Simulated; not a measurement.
{"formula": "CdCr2S4", "space_group": "Fd-3m", "property": "the elastic constants, and the bulk, shear and Young's moduli, in a hybrid", "method": {"name": "small strains in a hybrid, starting from the crystal as relaxed in B3LYP", "program": "dft", "run_in": "B3LYP", "as_run": ["The DFT code strained the relaxed crystal in B3LYP. Its stresses aren't corrected for its coarse k-mesh, since r²SCAN may not hold this insulator's state."], "in_general": "The crystal is strained slightly along each independent direction, in the hybrid that relaxed it and its own magnetic order. Each cell's atoms are relaxed on a coarse k-mesh, and r²SCAN's change of stress on a fine one corrects for that, except in a magnetic or correlated insulator, or where a strain nearly closes r²SCAN's gap. The moduli are Hill's means at 0 K. The DFT code relaxes the crystal and each strained cell's atoms, and gives the stresses. Our own scripts combine them and fit the constants."}, "caution": "Some of these results are doubtful; see the notes after them.", "values": {"bulk_modulus_in_GPa": 81, "shear_modulus_in_GPa": 37, "Young's_modulus_in_GPa": 96}, "structure": {"origin_choice": 2, "cell": {"a": 10.427}, "sites": [["Cd", "8a", 0.125, 0.125, 0.125], ["Cr", "16d", 0.5, 0.5, 0.5], ["S", "32e", 0.2654, 0.2654, 0.2654]], "relaxed_in": "B3LYP", "starting_structure": "a measured one from the Crystallography Open Database"}, "notes_on_the_results": {"notes": ["The DFT code strained the relaxed crystal in B3LYP. Its stresses aren't corrected for its coarse k-mesh, since r²SCAN may not hold this insulator's state.", "Elastic constants in GPa (atoms relaxed under strains of about 1%): C₁₁ = 115, C₁₂ = 64.2, C₄₄ = 47.1.", "A polycrystal, by Hill's mean: bulk modulus 81.1 GPa, shear modulus 36.7 GPa, Young's modulus 95.7 GPa, Poisson's ratio 0.30."]}, "run_times": {"this_calculation": ["B3LYP relaxation in a fixed cell for the elastic constants, 3 runs (14 atoms, 16 k-points, spin-polarised): from 56 s (2 steps) to 4.1 min (5 steps) on 16 vCPUs, summing to 8.2 min."]}}